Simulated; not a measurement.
{"series": "Core levels of the products of the adsorption of compounds of W on bare monoclinic ZrO₂(-111)", "what_changes": "the ligands", "about": "These values are gathered from the members' own records, and the series may have further members that aren't given here. A pair of members is compared in the methods that have both. The methods disagree on it if two put it in opposite orders, each by more than any stated margin, and it's otherwise too close to tell if one is within that margin. Signs are counted likewise. A percentage is null where the mean size is within the margin. Agreement between methods doesn't show that they're right.", "quantities": [{"quantity": "W 4f7/2 binding energy from the clean face's vacuum level, in eV", "methods_and_checks": ["Plane-wave PAW DFT in VASP 6.6.1, as the difference of total energies with and without a core hole, corrected on a surface for the hole's periodic images. Each functional takes the same structure, which r²SCAN+rVV10 in our DFT code relaxed, mostly from a learned potential's proposal. Each element's binding energies are tied to one measured line, so the functionals' agreement on their size shows little, and it's their changes between members that test them. The runs have a frozen core, and on our test molecules r²SCAN's 2p shifts of Al, Si, P and S were on average 6 to 7% larger than all-electron PySCF's, by up to 0.6 eV, and some metals' were off by as large a share or more. A small shift whose initial- and final-state parts nearly cancel can be off by a larger one. A member with unlike atoms of an element gives the sort that its note names. Unless the quantity names an element, that atom can be of another element from one member to the next, as the one that binds comes first. Outside metals each face has its own zero, its vacuum level, so a change of binding energy between faces includes that of their potentials, and spectra wouldn't show it as it stands. Members can differ in their site and coverage, and their own records have the known errors."], "members": [{"member": "WF6", "note": "4f7/2 of W in F5W, bonded to 5 F, and to 2 O of the surface; its own record has a doubt; its sort is unchecked against measurements. Its energy was slow to settle, probably as electrons drifted into a level that the hole pulls down, so every functional's value may include some or all of that transfer.", "r²SCAN": 41.94, "HSE06": 42.49, "PBEsol": 41.4}, {"member": "WCl6", "note": "4f7/2 of W in Cl5W, bonded to 5 Cl, and to O of the surface; its own record has a doubt; its sort is unchecked against measurements. Its energy was slow to settle, probably as electrons drifted into a level that the hole pulls down, so every functional's value may include some or all of that transfer.", "r²SCAN": 41.23, "HSE06": 41.83, "PBEsol": 40.73}], "agreement": {"margin": 0.1, "all methods": {"on_each_member's_sign": {"agree": 2, "disagree": 0}, "on_each_pair's_order": {"agree": 1, "disagree": 0}}, "HSE06 against r²SCAN": {"on_each_member's_sign": {"agree": 2, "disagree": 0}, "on_each_pair's_order": {"agree": 1, "disagree": 0}, "mean_difference": 0.575, "mean_absolute_difference_as_percent_of_the_mean_size": 1.4, "mean_absolute_difference_in_changes_between_members_as_percent_of_their_mean_size": 7.0}, "PBEsol against r²SCAN": {"on_each_member's_sign": {"agree": 2, "disagree": 0}, "on_each_pair's_order": {"agree": 1, "disagree": 0}, "mean_difference": -0.52, "mean_absolute_difference_as_percent_of_the_mean_size": 1.3, "mean_absolute_difference_in_changes_between_members_as_percent_of_their_mean_size": 5.6}}}, {"quantity": "shift of the named atom's line from the free molecule's, in eV", "methods_and_checks": ["Plane-wave PAW DFT in VASP 6.6.1, as the difference of total energies with and without a core hole, corrected on a surface for the hole's periodic images. Each functional takes the same structure, which r²SCAN+rVV10 in our DFT code relaxed, mostly from a learned potential's proposal. Each element's binding energies are tied to one measured line, so the functionals' agreement on their size shows little, and it's their changes between members that test them. The runs have a frozen core, and on our test molecules r²SCAN's 2p shifts of Al, Si, P and S were on average 6 to 7% larger than all-electron PySCF's, by up to 0.6 eV, and some metals' were off by as large a share or more. A small shift whose initial- and final-state parts nearly cancel can be off by a larger one. A member with unlike atoms of an element gives the sort that its note names. Unless the quantity names an element, that atom can be of another element from one member to the next, as the one that binds comes first. Outside metals each face has its own zero, its vacuum level, so a change of binding energy between faces includes that of their potentials, and spectra wouldn't show it as it stands. Members can differ in their site and coverage, and their own records have the known errors."], "members": [{"member": "WF6", "note": "4f7/2 of W in F5W, bonded to 5 F, and to 2 O of the surface; counted from free WF6's W bonded to 6 F; its own record has a doubt; its sort is unchecked against measurements. Its energy was slow to settle, probably as electrons drifted into a level that the hole pulls down, so every functional's value may include some or all of that transfer.", "r²SCAN": -3.93, "HSE06": -3.96, "PBEsol": -3.78}, {"member": "WCl6", "note": "4f7/2 of W in Cl5W, bonded to 5 Cl, and to O of the surface; counted from free WCl6's W bonded to 6 Cl; its own record has a doubt; its sort is unchecked against measurements. Its energy was slow to settle, probably as electrons drifted into a level that the hole pulls down, so every functional's value may include some or all of that transfer.", "r²SCAN": -1.94, "HSE06": -1.71, "PBEsol": -1.89}], "agreement": {"margin": 0.1, "all methods": {"on_each_member's_sign": {"agree": 2, "disagree": 0}, "on_each_pair's_order": {"agree": 1, "disagree": 0}}, "HSE06 against r²SCAN": {"on_each_member's_sign": {"agree": 2, "disagree": 0}, "on_each_pair's_order": {"agree": 1, "disagree": 0}, "mean_difference": 0.1, "mean_absolute_difference_as_percent_of_the_mean_size": 4.4, "mean_absolute_difference_in_changes_between_members_as_percent_of_their_mean_size": 13.1}, "PBEsol against r²SCAN": {"on_each_member's_sign": {"agree": 2, "disagree": 0}, "on_each_pair's_order": {"agree": 1, "disagree": 0}, "mean_difference": 0.1, "mean_absolute_difference_as_percent_of_the_mean_size": 3.4, "mean_absolute_difference_in_changes_between_members_as_percent_of_their_mean_size": 5.0}}}, {"quantity": "shift from the substrate's own line, of a surface atom that the species has changed, in eV", "methods_and_checks": ["Plane-wave PAW DFT in VASP 6.6.1, as the difference of total energies with and without a core hole, corrected on a surface for the hole's periodic images. Each functional takes the same structure, which r²SCAN+rVV10 in our DFT code relaxed, mostly from a learned potential's proposal. Each element's binding energies are tied to one measured line, so the functionals' agreement on their size shows little, and it's their changes between members that test them. The runs have a frozen core, and on our test molecules r²SCAN's 2p shifts of Al, Si, P and S were on average 6 to 7% larger than all-electron PySCF's, by up to 0.6 eV, and some metals' were off by as large a share or more. A small shift whose initial- and final-state parts nearly cancel can be off by a larger one. A member with unlike atoms of an element gives the sort that its note names. Unless the quantity names an element, that atom can be of another element from one member to the next, as the one that binds comes first. Outside metals each face has its own zero, its vacuum level, so a change of binding energy between faces includes that of their potentials, and spectra wouldn't show it as it stands. Members can differ in their site and coverage, and their own records have the known errors."], "members": [{"member": "WF6", "note": "3d5/2 of surface Zr bonded to 6 O, and to F of the species; its sort is unchecked against measurements", "r²SCAN": 0.27, "HSE06": 0.3, "PBEsol": 0.25}, {"member": "WCl6", "note": "3d5/2 of surface Zr bonded to 6 O, and to Cl of the species; its sort is unchecked against measurements", "r²SCAN": 0.0, "HSE06": 0.01, "PBEsol": -0.02}], "agreement": {"margin": 0.1, "all methods": {"on_each_member's_sign": {"agree": 1, "disagree": 0, "too_close_to_tell": 1}, "on_each_pair's_order": {"agree": 1, "disagree": 0}}, "HSE06 against r²SCAN": {"on_each_member's_sign": {"agree": 1, "disagree": 0, "too_close_to_tell": 1}, "on_each_pair's_order": {"agree": 1, "disagree": 0}, "mean_difference": 0.02, "mean_absolute_difference_as_percent_of_the_mean_size": 14.8, "mean_absolute_difference_in_changes_between_members_as_percent_of_their_mean_size": 7.4}, "PBEsol against r²SCAN": {"on_each_member's_sign": {"agree": 1, "disagree": 0, "too_close_to_tell": 1}, "on_each_pair's_order": {"agree": 1, "disagree": 0}, "mean_difference": -0.02, "mean_absolute_difference_as_percent_of_the_mean_size": 14.8, "mean_absolute_difference_in_changes_between_members_as_percent_of_their_mean_size": 0.0}}}]}